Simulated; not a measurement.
{"formula": "Sr5Al2Bi", "space_group": "I4/mcm", "property": "relaxed structure and formation energy", "method": {"name": "r²SCAN", "program": "dft", "known_error": "On alloys and other crystals with few anions or none in our tests, it missed measured formation enthalpies by 0.05 eV per atom and volumes by 1.5% on average. Its competing phases and elements may have used any of our builds. Put on one zero, their energies agreed within 0.13 meV per atom in nine of ten, but about one magnetic run in fifty ended in another state."}, "notes": ["A learned potential took the relaxation's first steps, and DFT finished it. No distortion of lower symmetry was looked for, except any that an order of spins or orbitals brings, so the crystal may be unstable against one.", "The hull is built from a list of measured and predicted phases of these elements, in the same method. Most of those were relaxed by a learned potential and then loosely by DFT, which in a few left the potential's cell as it was.", "Without spin–orbit coupling, which lowers free atoms of Tl, Pb, Bi and Po, the cohesive energy is too high.", "The states at the Fermi level are averaged over about 0.1 eV.", "A label such as Sr1 counts that element's sites, in the structure's order.", "The formation energy is relative to fcc Sr (ferromagnetic in r²SCAN, unlike the real metal; the moments lower that metal by about 8 meV per Sr atom), fcc Al and rhombohedral Bi.", "Our list of phases has no other structure of this formula, so none was compared."], "caution": "Some of these results are doubtful; see the notes after them.", "values": {"formation_energy_eV_per_atom": -0.474, "energy_above_hull_meV_per_atom": null, "cohesive_energy_eV_per_atom": 2.78, "band_gap_eV": 0.0, "states_at_fermi_level_per_eV_per_atom": 0.41, "unenhanced_sommerfeld_coefficient_mJ_per_K2_per_mol_of_atoms": 0.96, "density_g_per_cm3": 3.89, "volume_Å3_per_atom": 37.38, "magnetic_order": "ferromagnetic", "kind_of_order_is_decided_in_this_method": false, "net_moment_μB_per_formula_unit": 2.27, "formation_energy_with_spin_orbit_eV_per_atom": -0.464, "band_gap_with_spin_orbit_eV": 0.0, "states_at_fermi_level_with_spin_orbit_per_eV_per_atom": 0.41, "dimensions_of_bonding": 3, "is_polar": false, "nearest_neighbours_Å": {"Al–Al": 2.65, "Sr–Al": 3.37, "Sr–Bi": 3.64}, "neighbours": {"Sr1": "4 Al at 3.54 Å, 8 Sr at 3.91 Å and 2 Bi at 3.95 Å", "Sr2": "3 Al (2 at 3.37 and 1 at 3.48 Å), 2 Bi at 3.64 Å and 4 Sr (3 at 3.91 and 1 at 4.31 Å)", "Al": "1 Al at 2.65 Å and 8 Sr (4 at 3.37, 2 at 3.48 and 2 at 3.54 Å)", "Bi": "10 Sr (8 at 3.64 and 2 at 3.95 Å)"}, "lowest_mixture_of_other_formulas": null, "energy_above_that_mixture_meV_per_atom": null}, "structure": {"cell": {"a": 8.696, "c": 15.819}, "sites": [["Sr", "4c", 0, 0, 0], ["Sr", "16l", 0.1752, 0.6752, 0.1411], ["Al", "8h", 0.3924, 0.8924, 0], ["Bi", "4a", 0, 0, 0.25]], "relaxed_in": "r²SCAN", "before_relaxation": {"source": "a calculated one from the Alexandria database", "space_group": "I4/mcm", "cell": {"a": 8.633, "c": 16.122}, "sites": [["Sr", "4c", 0, 0, 0], ["Sr", "16l", 0.1736, 0.6736, 0.1415], ["Al", "8h", 0.3906, 0.8906, 0], ["Bi", "4a", 0, 0, 0.25]]}}, "notes_on_the_results": {"notes": ["The values with spin–orbit coupling rest on a further run, with no atom moved and the spins started along c. All the others leave it out. The coupling's change in the states at the Fermi level is only rough, above all near a band's edge, since its tetrahedra aren't corrected for the bands' curvature.", "The magnetic order is undecided, since the lowest states are too close to rank with confidence. DFT often gives a metal weak moments that the real one lacks, so this one's may not be real."]}, "run_times": {"relaxation_and_ground_state": ["The learned potential PET-MAD, first guess at the structure, which DFT may not use (16 atoms): 12 s on 4 vCPUs (AMD EPYC).", "r²SCAN single point, 2 runs (16 atoms): 12 s (75 k-points, light settings) and 18 s (16 k-points, spin-polarised) on 4 vCPUs (AMD EPYC).", "r²SCAN single point, 8 runs (spin-polarised, light settings): from 10 s (16 atoms, 75 k-points) to 59 s (32 atoms, 64 k-points) on 16 vCPUs (AMD EPYC), summing to 2.8 min.", "r²SCAN relaxation, 5 runs (16 atoms): from 11 s (144 k-points, 2 steps) to 29 s (75 k-points, spin-polarised, 7 steps) on 16 vCPUs (AMD EPYC), summing to 94 s.", "r²SCAN single point with band energies (16 atoms, 144 k-points, bands at 61 k-points, spin-polarised): 37 s on 16 vCPUs (AMD EPYC).", "r²SCAN single point with density of states (16 atoms, 32 k-points, 256-point k-mesh for the density of states, spin-polarised): 18 s on 16 vCPUs (AMD EPYC).", "r²SCAN+SOC single point with density of states (16 atoms, 32 k-points, 256-point k-mesh for the density of states): 57 s on 16 vCPUs (AMD EPYC).", "Together these used 1.7 vCPU-hours."]}}